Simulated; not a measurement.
{"property": "core-level binding energies and their shifts (XPS)", "surface": "α-cristobalite SiO₂(101) with 4.9 single silanols per nm²", "species": "What this step leaves on the surface.", "step": "Co-reactant's ligand exchange, on α-cristobalite SiO₂(101) with 4.9 single silanols per nm²: first NiCp₂ binds at O–H and loses Cp as CpH; and in this step HCOOH replaces the grafted group's Cp with O₂CH, releasing CpH", "equation": "O–Ni(C₅H₅)* + HCOOH → O–Ni(O₂CH)* + CpH", "notation": "A star marks what is bound to the surface. The atoms before a grafted atom count the surface's hydrogens that its ligands have taken, and it may be bonded to more. Cp is cyclopentadienyl.", "molecules": ["NiCp₂, bis(cyclopentadienyl)nickel", "HCOOH, formic acid", "CpH, cyclopentadiene"], "structure_from": "r²SCAN+rVV10 in our DFT code relaxed it, after a search with a learned potential. In that functional the step's energy is +0.07 eV, where a negative one is downhill. That doesn't show that the step occurs, and the product may have lower forms.", "series": ["Core levels after a step on α-cristobalite SiO₂(101) with 4.9 single silanols per nm²: first M(C₅H₅)₂ binds at O–H and loses Cp as CpH; and in this step HCOOH replaces the grafted group's Cp with O₂CH, releasing CpH, changing the central atom M", "Core levels after a step on α-cristobalite SiO₂(101) with 4.9 single silanols per nm²: first NiL₂ binds at O–H and loses L as HL; and in this step HCOOH replaces the grafted group's L with O₂CH, releasing HL, changing the ligand L", "Core levels after a step on α-cristobalite SiO₂(101) with 4.9 single silanols per nm²: first NiCp₂ binds at O–H and loses Cp as CpH; and in this step HY replaces the grafted group's Cp with Y, releasing CpH, changing the molecule HY"], "slab": "The slab was cut from the bulk crystal, with two sheets of tetrahedra. Its lowest layers are held at the bulk's places, and their cut bonds are capped with H. Its top was annealed with the learned potential PET-MAD-S 1.6, and r²SCAN+rVV10 then chose among several forms. Here its cell has 66 O, 32 Si, 16 H, Ni and C in all, on 1.63 nm², which makes 0.61 of the added species per nm².", "definition": "A binding energy is the energy that takes one electron out of that atom's core shell, with the other electrons relaxed and the nuclei held, as in the main line of an X-ray photoelectron spectrum (XPS). It counts from the clean face's vacuum level, with the substrate's own lines held where they are on the clean face, as spectra are aligned in practice. A measured spectrum counts from the sample's Fermi level, and so lies several eV lower, so it's the distances between the lines here, the substrate's included, that compare with one. A shift is this line less the other, so that a positive one is a higher binding energy. Its initial-state part is the change in the depth of the shell's Kohn–Sham level without a hole, and its final-state part is the rest, which is negative where the hole is better screened. Satellites, multiplets and vibrations are left out.", "method": "Plane-wave PAW DFT in VASP 6.6.1, in r²SCAN, HSE06 and PBEsol, all on that one structure, with a cutoff of 450 eV, real-space projectors, Gaussian smearing of 0.05 eV, the Γ point, and the Coulomb kernel cut off across the vacuum. The PAW files are O, Si_GW, H, Ni and C. Each energy is the difference of two self-consistent total energies, with and without the hole (ΔSCF). The hole is spherical and has no spin, and the rest of the core is frozen. The runs are spin-polarised, with the total moment held at 2 μB. The electron leaves the slab. Our own classical correction turns the thin slab, with a hole in every cell, into a thick solid with one hole. It treats the hole as a charge in a layered dielectric (after Komsa and Pasquarello, Phys. Rev. Lett. 110, 095505, 2013), whose permittivity is the slab's own answer to a field in r²SCAN. With a hole the bands' fillings are held, with few or no empty bands, so VASP's warnings of too few bands and of their order are expected. The energy is minimised until a step gains under 3 meV, or for at most 21 steps (twice, if those still gain over 30), in PBEsol from the ground state's orbitals, and then in each other functional from the last one's. That aims at the state which grows out of the ground state, though where the hole pulls an empty level down, electrons can drift into it. Charges are Bader's, from critic2, and count the hole's own. They're only a rough guide to a shift, since a hole makes its atom's basin swell, and the border between two atoms of one element moves easily. So a species' gain of Bader electrons overstates what the hole draws from the slab, most of all where its atom is bonded to the surface. A bond here is a distance within about 0.4 Å of the sum of two covalent radii.", "scale": "The calculation gives only differences, so each functional is made to match one measured line of each element, which no shift depends on: Ni 2p3/2 at 852.8 eV from the Fermi level in NiAl (as given by Hsu et al., 1988), with HSE06 made to match r²SCAN on Ni(CO)4 gas instead; O 1s at 539.9 eV in H2O gas (as given by Ozaki et al., 2016); C 1s at 290.84 eV in CH4 gas (as given by Wang and Chong, 2025); Si 2p3/2 at 107.1 eV in SiH4 gas (our estimate from the 107.3 eV that Ozaki et al., 2016 give for Si 2p, which we take for the doublet's centre). ", "known_errors": "Our lab check was on OH, water and small molecules on oxides, half of them on TiO₂. r²SCAN missed 14 measured shifts between two lines of one element in one sample by 0.30 eV on average, or 11% of their mean size (HSE06 by 0.31 eV and PBEsol by 0.29 eV), and by 1.1 at most, and had the right sign in 14 of the 14 of 0.2 eV or more. It missed 4 distances between lines of unlike elements by 0.34 eV on average, or 0.16% (HSE06 by 0.26 eV and PBEsol by 0.53 eV), and by 0.5 at most. That met our own marks. It had no case like this one, with such a species on this sort of substrate, so these values' errors may be larger. A transition metal's own line in a compound is less sure: r²SCAN missed 6 measured shifts of Ti, Cr, Fe and Co between gases by 0.45 eV on average, or 18% (HSE06 by 0.30 eV). The scale of Ni is set in a metallic crystal, and carries over to other materials less well. On such scales r²SCAN's binding energies of gases were off from measurements by -0.1 to +0.1 eV for Sn, -1.2 to -0.3 eV for Ti, -1.1 to -0.3 eV for Cr, +0.3 to +0.4 eV for Fe and +0.2 to +0.9 eV for Co (at most 0.3%), and no other element was tested. A distance between such a line and another element's has that error too, and shifts between like compounds should be surer. On the molecules by which we chose the PAW files, r²SCAN's shifts differed on average from those of all-electron PySCF, whose whole core relaxes, by 0.08 eV for Ni (8%; 3 molecules; 0.23 eV in the final-state part alone), 0.03 eV for O (2%; 8 molecules; 0.05 eV in the final-state part alone), 0.05 eV for C (1%; 10 molecules; 0.03 eV in the final-state part alone) and 0.18 eV for Si (7%; 6 molecules; 0.11 eV in the final-state part alone). In tests on a few insulators and semiconductors, a line moved by 0.03 eV on average and 0.16 at most with the holes twice as far apart, at the same coverage (21 holes, in PBEsol); by 0.03 eV on average and 0.10 at most with a thicker slab (9 holes, in PBEsol); by 0.01 eV on average and 0.08 at most with a finer k-mesh (15 holes, in PBEsol); by 0.03 eV on average and 0.13 at most with a cutoff of 600 eV and exact projectors (9 holes, in r²SCAN). Between our thin slabs of one compound, the distance of the substrate's own lines from each other varies by up to about 0.4 eV (0.7 in SrTiO₃). No shift of a surface species from a free molecule was checked against measurements, and such a one also has the error of the face's vacuum level. The lines are for this coverage, and include the field of the species in the other cells. In three PBEsol tests outside metals, a quarter of the coverage moved a line by 0.14 to 0.37 eV, or 14 to 27% of the species' change to the vacuum level. A line also depends on its structure: bonds 0.02 Å shorter moved one molecule's Hf 4f by 0.22 eV.", "substrate": {"about": "Its own lines are of a hole on one atom near the clean slab's middle, which is only 4 Å under its outermost atoms, moved by their initial-state shifts to the mean of that element's atoms there.", "binding_energy_eV": {"Si 2p3/2": {"r²SCAN": 108.64, "HSE06": 108.69, "PBEsol": 108.4}, "O 1s": {"r²SCAN": 537.97, "HSE06": 537.95, "PBEsol": 537.94}}, "electronic_permittivity_in_the_slab's_middle_in_r²SCAN": 2.2, "change_of_the_vacuum_level_from_the_clean_face's_in_r²SCAN_eV": -0.15}, "lines": [{"line": "Ni 2p3/2", "atom": "Ni1", "which_is": "Ni in CHNiO2, bonded to 2 O and C, and to 2 O of the surface", "atoms_like_it_with_itself": 1, "bond_lengths_ang": {"O": [2.02, 2.03], "C": [2.34], "surface O": [1.8, 2.07]}, "height_over_the_clean_face's_outermost_heavy_atom_ang": 0.6, "rerun": "One of its first runs failed, stalled or didn't settle. So r²SCAN and HSE06 were run again from r²SCAN's own ground state, and those are the values here.", "doubt": "Its energy was slow to settle, probably as electrons drifted into a level that the hole pulls down. So every functional's value may include some or all of that transfer, and a measured line may be split, or lie higher. The atom has a moment, so its measured line is split by the hole's spin, and this is only about the mean of those parts. The functionals differ by over 1 eV, which is far more than usual.", "binding_energy_eV": {"r²SCAN": 861.5, "HSE06": 862.97, "PBEsol": null}, "why_null": {"PBEsol": "Its electrons didn't reach self-consistency."}, "shifts": [{"from": "free Ni(CO)4's Ni bonded to 4 C", "eV": {"r²SCAN": -0.31, "HSE06": 1.15}, "initial-state_part_in_r²SCAN_eV": -0.23, "final-state_part_in_r²SCAN_eV": -0.08}], "in_r²SCAN": {"bader_charge_without_and_with_the_hole_e": [1.24, 1.13], "species'_gain_of_bader_electrons_with_the_hole": 0.7, "moment_without_and_with_the_hole_muB": [1.66, 0.55], "correction_for_the_hole's_images_already_included_eV": 2.06}}, {"line": "O 1s", "atom": "O2", "which_is": "O in CHNiO2, bonded to C and Ni", "atoms_like_it_with_itself": 2, "bond_lengths_ang": {"C": [1.25], "Ni": [2.02]}, "height_over_the_clean_face's_outermost_heavy_atom_ang": 2.4, "binding_energy_eV": {"r²SCAN": 538.07, "HSE06": 538.1, "PBEsol": 538.04}, "shifts": [{"from": "the substrate's own line", "eV": {"r²SCAN": 0.1, "HSE06": 0.14, "PBEsol": 0.1}, "initial-state_part_in_r²SCAN_eV": 0.23, "final-state_part_in_r²SCAN_eV": -0.13}, {"from": "free HCOOH's O bonded to C", "eV": {"r²SCAN": -0.81, "HSE06": -0.78, "PBEsol": -0.92}, "initial-state_part_in_r²SCAN_eV": 0.71, "final-state_part_in_r²SCAN_eV": -1.52}], "in_r²SCAN": {"bader_charge_without_and_with_the_hole_e": [-1.17, -0.68], "species'_gain_of_bader_electrons_with_the_hole": 0.23, "range_of_the_like_atoms'_initial-state_shifts_from_this_one_eV": [0.0, 0.12], "correction_for_the_hole's_images_already_included_eV": 2.24}}, {"line": "C 1s", "atom": "C3", "which_is": "C in CHNiO2, bonded to H, 2 O and Ni", "atoms_like_it_with_itself": 1, "bond_lengths_ang": {"H": [1.1], "O": [1.25, 1.27], "Ni": [2.34]}, "height_over_the_clean_face's_outermost_heavy_atom_ang": 2.1, "doubt": "Its energy was slow to settle, probably as electrons drifted into a level that the hole pulls down. So every functional's value may include some or all of that transfer, and a measured line may be split, or lie higher. ", "binding_energy_eV": {"r²SCAN": 294.48, "HSE06": 294.84, "PBEsol": 294.15}, "shifts": [{"from": "free HCOOH's C bonded to H and 2 O", "eV": {"r²SCAN": -1.24, "HSE06": -1.07, "PBEsol": -1.44}, "initial-state_part_in_r²SCAN_eV": 0.29, "final-state_part_in_r²SCAN_eV": -1.53}], "in_r²SCAN": {"bader_charge_without_and_with_the_hole_e": [1.66, 0.47], "species'_gain_of_bader_electrons_with_the_hole": 0.26, "correction_for_the_hole's_images_already_included_eV": 2.22}}, {"line": "O 1s", "atom": "O4", "which_is": "surface O bonded to H and Si, and to Ni of the species", "atoms_like_it_with_itself": 1, "bond_lengths_ang": {"H": [0.98], "Si": [1.67], "species Ni": [2.07]}, "hydrogen_bonds": ["donated to O, 2.08 Å from the H"], "height_over_the_clean_face's_outermost_heavy_atom_ang": -0.3, "binding_energy_eV": {"r²SCAN": 539.33, "HSE06": 539.4, "PBEsol": 539.16}, "shifts": [{"from": "the substrate's own line", "eV": {"r²SCAN": 1.36, "HSE06": 1.45, "PBEsol": 1.22}, "initial-state_part_in_r²SCAN_eV": 1.21, "final-state_part_in_r²SCAN_eV": 0.15}], "in_r²SCAN": {"bader_charge_without_and_with_the_hole_e": [-1.45, -0.9], "correction_for_the_hole's_images_already_included_eV": 2.02}}, {"line": "O 1s", "atom": "O5", "which_is": "surface O bonded to Si, and to Ni of the species", "atoms_like_it_with_itself": 1, "bond_lengths_ang": {"Si": [1.59], "species Ni": [1.8]}, "height_over_the_clean_face's_outermost_heavy_atom_ang": 0.0, "binding_energy_eV": {"r²SCAN": 536.36, "HSE06": 536.34, "PBEsol": 536.43}, "shifts": [{"from": "the substrate's own line", "eV": {"r²SCAN": -1.62, "HSE06": -1.62, "PBEsol": -1.51}, "initial-state_part_in_r²SCAN_eV": -0.99, "final-state_part_in_r²SCAN_eV": -0.63}], "in_r²SCAN": {"bader_charge_without_and_with_the_hole_e": [-1.43, -0.82], "correction_for_the_hole's_images_already_included_eV": 2.06}}], "agreement_of_the_functionals": {"shifts_whose_sign_they_agree_on": 5, "shifts_whose_sign_they_disagree_on": 1, "their_mean_span": "0.39 eV, or 43% of the shifts' mean size"}, "clean_face's_top_atoms'_binding_energies_in_r²SCAN_eV": ["O bonded to H and Si, 0.3 Å deep: 538.52", "O bonded to 2 Si, 1.3 Å deep: 538.13", "O bonded to 2 Si, 1.9 Å deep: 538.04", "O bonded to 2 Si, 2.9 Å deep: 537.98"], "structure": {"about": "In Å, with z along the outward normal. The atoms with lines are numbered, and the rest of the species and the slab's nearest atoms follow.", "cell_ang": [[12.857, 0.0, 0.0], [-2.052, 12.692, 0.0], [0.0, 0.0, 21.0]], "atoms": ["Ni1 0.00 0.00 0.00", "O2 -0.17 -1.08 1.70", "C3 -1.39 -1.23 1.44", "O4 0.74 -1.68 -0.95", "O5 0.40 1.63 -0.66", "O -1.86 -0.71 0.37", "H -2.04 -1.79 2.11", "H 1.68 -1.75 -0.70", "Si 0.51 2.44 -2.01", "Si 0.40 -2.32 -2.45", "H -2.93 0.76 -0.26", "O 0.85 -1.22 -3.54", "O 1.25 -3.68 -2.59", "O 0.73 1.42 -3.28", "O 1.73 3.51 -1.96", "O -0.85 3.28 -2.36", "O -1.15 -2.70 -2.58", "O -3.22 1.41 -0.93", "O 3.75 -1.51 -0.70", "O -2.51 -0.54 -2.59", "O 2.85 0.13 -2.43", "Si 1.70 0.17 -3.56", "H 4.16 -2.37 -0.53", "Si -3.39 0.81 -2.42"]}, "run_times": ["the ground state of a slab in VASP, in PBEsol and then r²SCAN and then HSE06, with its answer to a field (116 atoms): 3,561 s on 16 vCPUs (AMD EPYC).", "a core hole of a slab in VASP, in PBEsol and then r²SCAN and then HSE06, 5 runs (116 atoms): 1,306 to 2,550 s each on 16 vCPUs (AMD EPYC).", "a core hole of a slab in VASP, in r²SCAN and then HSE06 (116 atoms): 4,034 s on 16 vCPUs (Intel Xeon)."]}